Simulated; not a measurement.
{"formula": "YZn2Ga", "space_group": "Amm2", "property": "orbital make-up of the electronic states", "method": {"name": "r²SCAN, with Löwdin's projections of the states", "program": "our DFT code", "known_error": "In our tests on 61 crystals, our DFT code and VASP agreed within 0.05 eV on a centre and 1 point on a share nine times in ten, but another choice of orbitals often changes a share by 10 to 60% of itself, and typically moves a centre by 0.1 eV, or by 0.3 for an early metal's d and 0.7 for a metal's p."}, "notes": ["Our DFT code projects the states on free atoms' orbitals, made orthogonal by Löwdin's method, and our own script averages over energy, so counts and shares are approximate.", "A shell's centre is the mean energy of the middle 80% of its filled states, over all its element's atoms, and its marks are the means around their 10% and 90% points. Its count includes its share of the bonds, so a formally empty shell has one too.", "In our tests against measurement (in arXiv:1505.05245 and arXiv:2007.11150), r²SCAN put the d states of Zn and Cd 1.6 to 3.2 eV too high.", "Energies are from the Fermi level, and states are counted down to −17 eV. A shell may have gaps between its marks, so its centre is a mean and needn't be a level. Weight in a distant band can pull a mark far out, and the centre too.", "Densities of states are of both spins, and are converged to about 5%, except beside narrow peaks and in dips. Those at the Fermi level are averaged over about 0.1 eV, so beside a steep edge they take in its tail.", "The rest of the states lies in shells that aren't named, such as most elements' outer s, or in no orbital, as between the atoms. Most metals' empty p shells aren't projected on, so their neighbours' counts and shares take in part of that weight.", "The d shell of Y is wide enough to take in part of the neighbours' states, so its weight in the filled states and at the Fermi level can be too high."], "values": {"filled_shells": {"Y 4d": {"electrons_per_atom": 2.6, "centre_eV": -2.37, "lower_mark_eV": -6.7, "upper_mark_eV": -0.4}, "Zn 3d": {"electrons_per_atom": 9.9, "centre_eV": -7.62, "lower_mark_eV": -8.1, "upper_mark_eV": -7.2}, "Ga 4s": {"electrons_per_atom": 1.2, "centre_eV": -6.84, "lower_mark_eV": -9.4, "upper_mark_eV": -2.8}, "Ga 4p": {"electrons_per_atom": 2.8, "centre_eV": -3.01, "lower_mark_eV": -7.1, "upper_mark_eV": -0.9}}, "states_at_the_fermi_level_per_eV_per_atom": 0.31, "mean_states_per_eV_per_atom_in_ranges_from_the_fermi_level": {"−1.5 to 0 eV": 0.43, "−0.3 to 0 eV": 0.34, "0 to 0.3 eV": 0.29, "0 to 1.5 eV": 0.34}, "shares_at_the_fermi_level_percent": {"Y 4d": 55, "Ga 4p": 19, "Ga 4s": 2, "Zn 3d": 2, "the rest": 22}, "states_at_the_fermi_level_per_eV_per_atom_of_its_element": {"Y 4d": 0.68, "Zn 3d": 0.011, "Ga 4s": 0.027, "Ga 4p": 0.23}}, "structure": {"cell": {"a": 6.511, "b": 4.394, "c": 10.172}, "sites": [["Y", "2a", 0, 0, 0], ["Y", "2b", 0.5, 0, 0.1916], ["Zn", "2a", 0, 0, 0.2953], ["Zn", "2b", 0.5, 0, 0.8939], ["Zn", "4c", 0.191, 0, 0.7198], ["Ga", "4c", 0.3031, 0, 0.4809]], "relaxed_in": "r²SCAN", "starting_structure": "a calculated one from the Alexandria database"}, "ground_state": {"method": "r²SCAN", "program": "our DFT code", "energy_above_hull_meV_per_atom": 53, "magnetic_order": "none"}, "notes_on_the_results": {"notes": ["Within 1.5 eV of the Fermi level the density of states, per eV and atom and averaged over about 0.1 eV, is highest (0.63) at −0.95 eV. It stays above half of that from −2.33 to −0.58 eV, which reaches beyond those 1.5 eV. Within 1.5 eV of the Fermi level it is lowest (0.24) at −0.40 eV."]}, "run_times": {"this_property": ["Our DFT code, r²SCAN single point with density of states (8 atoms, 486 k-points, 2,560-point k-mesh for the density of states): 39 s on 16 vCPUs (AMD EPYC)."]}}